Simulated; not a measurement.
{"formula": "LaRhTeO6", "space_group": "P-31c", "property": "elastic stiffness", "method": {"name": "r²SCAN, from the stresses under strains of about 1% with the atoms relaxed, at 0 K", "program": "dft", "known_error": "In our tests of r²SCAN on semiconductors and insulators without moments, the bulk modulus was typically 6% from the measured one (167 crystals), and the shear modulus 4%, mostly too high (57)."}, "notes": ["The constants are the independent ones, in Voigt's notation, with x along a and y in the plane of a and b.", "The first three moduli are a polycrystal's, as Hill's means of Reuss's and Voigt's bounds, and they give the sound speeds and the Debye temperature. The hydrostatic bulk modulus is a single crystal's, in the limit of zero pressure. The minimum conductivity is Cahill's estimate of what vibrations alone would carry in the same solid fully disordered, at high temperature, and isn't the crystal's.", "An elastically stable crystal can still have unstable vibrations.", "The values leave out spin–orbit coupling.", "The remaining notes are on the crystal's structure and ground state.", "In our tests on compounds of Rh, Ir, Pd, Pt or Au with oxygen or a halogen, the gap in r²SCAN was typically 30 to 50% narrower than HSE06's, which may itself be too wide."], "structure": {"cell": {"a": 5.238, "c": 10.396}, "sites": [["La", "2b", 0, 0, 0], ["Rh", "2c", "1/3", "2/3", 0.25], ["Te", "2d", "2/3", "1/3", 0.25], ["O", "12i", 0.0135, 0.3723, 0.6457]], "relaxed_in": "r²SCAN", "starting_structure": "a calculated one from the Alexandria database"}, "values": {"bulk_modulus_GPa": 149, "shear_modulus_GPa": 53.8, "young_modulus_GPa": 144, "poisson_ratio": 0.34, "elastically_stable": true, "elastic_constants_GPa": {"C11": 253, "C12": 143, "C13": 104, "C33": 176, "C44": 60.0, "C15": 19.8}, "density_g_per_cm3": 6.26, "hydrostatic_bulk_modulus_GPa": 145, "bulk_modulus_bounds_GPa": [145, 154], "shear_modulus_bounds_GPa": [50.7, 56.9], "universal_anisotropy_index": 0.67, "bulk_over_shear_modulus": 2.77, "young_moduli_along_x_y_z_GPa": [142, 142, 121], "linear_compressibilities_along_x_y_z_per_TPa": [1.5, 1.5, 3.92], "longitudinal_sound_speed_km_per_s": 5.94, "transverse_sound_speed_km_per_s": 2.93, "mean_sound_speed_km_per_s": 3.29, "debye_temperature_K": 409, "minimum_lattice_thermal_conductivity_W_per_m_K": 1.1}, "ground_state": {"method": "r²SCAN", "program": "dft", "energy_above_hull_meV_per_atom": 0, "magnetic_order": "none"}, "run_times": {"this_property": ["r²SCAN relaxation in a fixed cell for the elastic constants, 5 runs (18 atoms, 75 k-points): from 7 s (1 step) to 19 s (5 steps) on 16 vCPUs (AMD EPYC), summing to 74 s."]}}